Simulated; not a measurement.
{"formula": "Fe2Rh4Ir3", "space_group": "C2/m", "property": "relaxed structure and formation energy", "method": {"name": "r²SCAN", "program": "dft", "known_error": "On magnetic metals in our tests, it missed measured formation enthalpies by 0.08 eV per atom and volumes by 2% on average. Its competing phases and elements may have used any of our builds. Put on one zero, their energies agreed within 0.13 meV per atom in nine of ten, but about one magnetic run in fifty ended in another state."}, "notes": ["A learned potential took the relaxation's first steps, and DFT finished it. No distortion of lower symmetry was looked for, except any that an order of spins or orbitals brings, so the crystal may be unstable against one.", "The values with spin–orbit coupling rest on a further run, with no atom moved and the spins started along c. All the others leave it out.", "The hull is built from a list of measured and predicted phases of these elements, in the same method. Most of those were relaxed by a learned potential and then loosely by DFT, which in a few left the potential's cell as it was.", "In our tests the cohesive energies of 22 transition metals missed by 0.4 eV per atom on average, and a compound carries its elements' errors in proportion.", "The states at the Fermi level are averaged over about 0.1 eV.", "A label such as Rh1 counts that element's sites, in the structure's order.", "The formation energy is relative to ferromagnetic bcc Fe, fcc Rh and fcc Ir.", "Our list of phases has no other structure of this formula, so none was compared.", "r²SCAN puts the magnetic metals Cr, Fe and Co too low in energy beside many of their compounds, so one that has been made can seem unstable, most of all where that element is among its competing phases. In our tests, the formation energies of CoSb, Co₂P, Zr₂Co, HfCo₂, FeGe, FeSi and Cr₃Si lay about 0.1 to 0.2 eV per atom above measured ones, but those of Pt's alloys with Cr or Fe (CrPt₃, FePt, FePt₃ and Fe₃Pt) lay about as far below.", "r²SCAN can give a metal moments that are too large, or that the real one lacks, and can choose the wrong order."], "structure": {"cell": {"a": 8.477, "b": 3.794, "c": 8.031, "beta": 108.55}, "sites": [["Fe", "4i", 0.3346, 0, 0.7785], ["Rh", "4i", 0.0003, 0, 0.6708], ["Rh", "4i", 0.333, 0, 0.1108], ["Ir", "2a", 0, 0, 0], ["Ir", "4i", 0.3345, 0, 0.4481]], "relaxed_in": "r²SCAN", "before_relaxation": {"source": "a calculated one from the Alexandria database", "space_group": "C2/m", "cell": {"a": 8.528, "b": 3.827, "c": 8.074, "beta": 108.52}, "sites": [["Fe", "4i", 0.3335, 0, 0.7775], ["Rh", "4i", 0.0001, 0, 0.6705], ["Rh", "4i", 0.3339, 0, 0.1103], ["Ir", "2a", 0, 0, 0], ["Ir", "4i", 0.3334, 0, 0.4482]]}}, "values": {"formation_energy_eV_per_atom": -0.1, "energy_above_hull_meV_per_atom": 20, "cohesive_energy_eV_per_atom": 5.93, "band_gap_eV": 0.0, "states_at_fermi_level_per_eV_per_atom": 0.81, "unenhanced_sommerfeld_coefficient_mJ_per_K2_per_mol_of_atoms": 1.91, "density_g_per_cm3": 14.92, "volume_Å3_per_atom": 13.6, "magnetic_order": "antiferromagnetic", "kind_of_order_is_decided_in_this_method": true, "net_moment_μB_per_formula_unit": 0.0, "formation_energy_with_spin_orbit_eV_per_atom": -0.106, "band_gap_with_spin_orbit_eV": 0.0, "states_at_fermi_level_with_spin_orbit_per_eV_per_atom": 0.83, "dimensions_of_bonding": 3, "is_polar": false, "nearest_neighbours_Å": {"Rh–Ir": 2.64, "Fe–Ir": 2.65, "Rh–Rh": 2.66}, "neighbours": {"Fe": "5 Ir (1 at 2.65, 2 at 2.67 and 2 at 2.70 Å) and 7 Rh (2 at 2.66, 2 at 2.67 and 3 at 2.69 Å) [cuboctahedron]", "Rh1": "6 Ir at 2.64 to 2.71 Å, 3 Fe (2 at 2.66 and 1 at 2.69 Å) and 3 Rh (2 at 2.66 and 1 at 2.74 Å) [cuboctahedron]", "Rh2": "4 Rh (2 at 2.66 and 2 at 2.67 Å), 4 Fe (2 at 2.67 and 2 at 2.69 Å) and 4 Ir (3 at 2.68 and 1 at 2.70 Å) [cuboctahedron]", "Ir1": "8 Rh (2 at 2.64 and 6 at 2.68 Å) and 4 Fe at 2.67 Å [cuboctahedron]", "Ir2": "3 Fe (1 at 2.65 and 2 at 2.70 Å), 3 Ir (1 at 2.66 and 2 at 2.67 Å) and 6 Rh at 2.68 to 2.71 Å [cuboctahedron]"}, "shortest_distances_of_other_pairs_Å": {"Fe–Fe": 3.76}, "lowest_mixture_of_other_formulas": [{"formula": "RhIr2", "space_group": "Immm", "share_of_atoms": 0.481, "formation_energy_eV_per_atom": -0.027, "structure_is_from": "Alexandria"}, {"formula": "FeRh", "space_group": "Pm-3m", "share_of_atoms": 0.42, "formation_energy_eV_per_atom": -0.235, "structure_is_from": "the Materials Project"}, {"formula": "FeRh6Ir", "space_group": "Fm-3m", "share_of_atoms": 0.099, "formation_energy_eV_per_atom": -0.083, "structure_is_by_analogy": true}], "energy_above_that_mixture_meV_per_atom": 20}, "run_times": {"relaxation_and_ground_state": ["The learned potential PET-OMat, first guess at the structure, which DFT may not use (9 atoms): 13 s on 4 vCPUs (AMD EPYC).", "r²SCAN single point, 2 runs (9 atoms): 12 s (72 k-points, spin-polarised) and 16 s (384 k-points, light settings) on 4 vCPUs (AMD EPYC).", "r²SCAN single point, 14 runs (spin-polarised): from 9 s (9 atoms, 384 k-points, light settings) to 34 s (18 atoms, 192 k-points, light settings) on 16 vCPUs (AMD EPYC), summing to 5.4 min.", "r²SCAN relaxation, 2 runs (9 atoms, 320 k-points, spin-polarised): 22 s (6 steps) and 29 s (5 steps) on 16 vCPUs (AMD EPYC).", "r²SCAN single point with band energies (9 atoms, 735 k-points, bands at 482 k-points, spin-polarised): 80 s on 16 vCPUs (Intel Xeon).", "r²SCAN single point with density of states (9 atoms, 180 k-points, 1,440-point k-mesh for the density of states, spin-polarised): 31 s on 16 vCPUs (AMD EPYC).", "r²SCAN+SOC single point with density of states (9 atoms, 180 k-points, 1,440-point k-mesh for the density of states): 2.3 min on 16 vCPUs (AMD EPYC).", "Together these used 2.8 vCPU-hours."]}}